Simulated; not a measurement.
{"formula": "RbLuO2", "space_group": "R-3m", "property": "point defect", "of": {"defect": "interstitial H"}, "method": {"name": "HSE06 supercell at one k-point, with the atoms held where r²SCAN left them after a search in PBEsol, and corrected for its size", "program": "VASP 6.6.1, with our DFT code for the band gap and the permittivities, and pydefect 0.10.1 for the correction", "known_error": "Hydrogen's levels were 0.09 eV from measured ones on average in eight semiconductors, though in wide gaps it came out deep where a shallow state is also seen."}, "notes": ["Charges from +1 to −1 were calculated, in a supercell of 48 atoms whose images lie 9.6 Å apart. There, at one mean-value k-point, away from Γ, VASP relaxed eleven defect structures with PBEsol, and then, with r²SCAN, the best at each charge that the defect held. A relaxation stops, often at its first step in the second functional, once it is predicted to gain under 4 meV more in the first or 8 meV in the second, and that gain is counted. One that runs out of steps may have up to 50 meV left. The size correction (after Kumagai and Oba) uses a static permittivity of 9.8 to 16.7 by axis.", "Only its likeliest places were calculated, so a lower one may have been missed. Only the nearest neighbours are listed, so longer bonds may be left out.", "The remaining notes are on the crystal's structure and ground state.", "The gap in r²SCAN is typically 20 to 30% too narrow, by our tests."], "caution": "Some of these results are doubtful; see the notes after them.", "structure": {"cell": {"a": 3.4, "c": 19.464}, "sites": [["Rb", "3a", 0, 0, 0], ["Lu", "3b", 0, 0, 0.5], ["O", "6c", 0, 0, 0.2246]], "relaxed_in": "r²SCAN", "starting_structure": "a measured one from the Crystallography Open Database"}, "values": {"host_band_gap_eV": 5.02, "stable_charges": [1, -1], "transition_levels": [{"charges": "+1/-1", "above_valence_band_eV": 3.55, "below_conduction_band_eV": 1.47}]}, "ground_state": {"method": "r²SCAN", "program": "our DFT code", "energy_above_hull_meV_per_atom": 0, "magnetic_order": "none"}, "notes_on_the_results": {"notes": ["VASP then ran HSE06 on four of the defect's structures and on the perfect cell, with the atoms held. Those are the states that were stable in r²SCAN or might become so, and the hybrid hasn't tested any other charge. The valence-band top is the perfect cell's highest level, moved by r²SCAN's step from its k-point to the true top, and the gap of 5.0 eV is HSE06's by our DFT code.", "As the Fermi level rises through the gap, the defect's charge goes from +1 to −1. (+1/−1) lies 3.55 eV above the valence-band top and 1.47 eV below the conduction-band bottom. It takes more than one electron at once (negative U), and there the charge 0 lies 1.14 eV higher.", "Counting from the valence-band top, the study from r²SCAN's energies, in the same gap, has (+1/−1) at 3.45 eV.", "At a charge of +1, it has 1 O at 0.97 Å. At a charge of −1, it has 1 Lu at 1.99 Å, 3 Rb at 2.30 Å and 3 O at 2.42 Å.", "HSE06 often makes so wide a gap too narrow, by a few tenths of an eV or, in the widest, by over 2 eV, so levels may lie further from one edge or both than is given, and one just inside the true gap may be missed.", "Another form of this crystal is 2 meV per atom lower, so this one may be unstable to a distortion that this supercell can't hold."]}, "run_times": {"this_property": ["Our DFT code, r²SCAN single point (4 atoms, 196 k-points): 6 s on 4 vCPUs (Intel Xeon).", "Our DFT code, HSE06 single point with band energies (4 atoms, 100 k-points, bands at 1 k-point): 11 s on 16 vCPUs (Intel Xeon).", "Our DFT code, r²SCAN single point with band energies (4 atoms, 432 k-points, bands at 4 k-points): 5 s on 4 vCPUs (Intel Xeon).", "Our DFT code, r²SCAN DFPT Γ-point phonons, permittivity and Born charges with their ground state (4 atoms, 196 k-points, further k-points of its own for the field's response): 21 s on 4 vCPUs (AMD EPYC).", "pydefect, finite-size charge corrections, 17 runs: 1 to 4 s each on 4 vCPUs, summing to 36 s.", "Its runs, timed or not, include those on the perfect crystal, and the semilocal search for the defect's structures."]}}